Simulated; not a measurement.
{"formula": "Ta3Nb3Au", "space_group": "P-1", "property": "orbital make-up of the electronic states", "method": {"name": "r²SCAN, with Löwdin's projections of the states", "program": "our DFT code", "known_error": "In our tests on 61 crystals, our DFT code and VASP agreed within 0.05 eV on a centre and 1 point on a share nine times in ten, but another choice of orbitals often changes a share by 10 to 60% of itself, and typically moves a centre by 0.1 eV, or by 0.3 for an early metal's d and 0.7 for a metal's p."}, "notes": ["Our DFT code projects the states on free atoms' orbitals, made orthogonal by Löwdin's method, and our own script averages over energy, so counts and shares are approximate.", "A shell's centre is the mean energy of the middle 80% of its filled states, over all its element's atoms, and its marks are the means around their 10% and 90% points. Its count includes its share of the bonds, so a formally empty shell has one too.", "Energies are from the Fermi level, and states are counted down to −12 eV, or −17 for Ta 5d and Nb 4d. A shell may have gaps between its marks, so its centre is a mean and needn't be a level. Weight in a distant band can pull a mark far out, and the centre too.", "Densities of states are of both spins, and are converged to about 5%, except beside narrow peaks and in dips. Those at the Fermi level are averaged over about 0.1 eV, so beside a steep edge they take in its tail.", "The rest of the states lies in shells that aren't named, such as most elements' outer s, or in no orbital, as between the atoms. Most metals' empty p shells aren't projected on, so their neighbours' counts and shares take in part of that weight.", "These states are calculated without spin–orbit coupling, which would split Au 5d and Ta 5d."], "values": {"filled_shells": {"Ta 5d": {"electrons_per_atom": 4.0, "centre_eV": -1.89, "lower_mark_eV": -4.5, "upper_mark_eV": -0.4}, "Nb 4d": {"electrons_per_atom": 4.3, "centre_eV": -1.81, "lower_mark_eV": -4.0, "upper_mark_eV": -0.4}, "Au 5d": {"electrons_per_atom": 9.4, "centre_eV": -5.6, "lower_mark_eV": -6.2, "upper_mark_eV": -3.7}}, "states_at_the_fermi_level_per_eV_per_atom": 0.85, "mean_states_per_eV_per_atom_in_ranges_from_the_fermi_level": {"−1.5 to 0 eV": 1.2, "−0.3 to 0 eV": 0.95, "0 to 0.3 eV": 0.77, "0 to 1.5 eV": 0.65}, "shares_at_the_fermi_level_percent": {"Ta 5d": 43, "Nb 4d": 40, "Au 5d": 4, "the rest": 14}, "states_at_the_fermi_level_per_eV_per_atom_of_its_element": {"Ta 5d": 0.84, "Nb 4d": 0.79, "Au 5d": 0.21}}, "structure": {"cell": {"a": 5.729, "b": 7.118, "c": 7.191, "alpha": 118.2, "beta": 98.66, "gamma": 97.08}, "sites": [["Ta", "2i", 0.05, 0.2885, 0.4343], ["Ta", "2i", 0.2415, 0.9925, 0.9974], ["Ta", "2i", 0.3823, 0.1493, 0.7247], ["Nb", "2i", 0.1085, 0.8572, 0.2854], ["Nb", "2i", 0.177, 0.423, 0.1384], ["Nb", "2i", 0.3209, 0.5745, 0.8597], ["Au", "2i", 0.4576, 0.724, 0.5746]], "relaxed_in": "r²SCAN", "starting_structure": "a calculated one from the Alexandria database"}, "ground_state": {"method": "r²SCAN", "program": "our DFT code", "energy_above_hull_meV_per_atom": 50, "magnetic_order": "none"}, "notes_on_the_results": {"notes": ["Within 1.5 eV of the Fermi level the density of states, per eV and atom and averaged over about 0.1 eV, is highest (1.38) at the lower end of that range. Within 1.5 eV of the Fermi level it is lowest (0.47) at +1.35 eV."]}, "run_times": {"this_property": ["Our DFT code, r²SCAN single point with density of states (14 atoms, 252 k-points, 1,452-point k-mesh for the density of states): 5.3 min on 16 vCPUs (Intel Xeon)."]}}